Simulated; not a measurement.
{"formula": "La2CoRh3As4", "space_group": "P-4m2", "property": "Bader charges", "method": {"name": "r²SCAN, with Bader's analysis of the density", "program": "our DFT code", "known_error": "In our tests on over 100 crystals, our DFT code's and VASP's mean charges of an element differed by 0.01 e in the median, and by about 0.3 e at most, in perchlorates, where our DFT code's match a calculation with all the electrons."}, "notes": ["Sites are numbered by element in the order of the structure's list, and are given only where an element's atoms differ by 0.05 e or more.", "A Bader charge is not an oxidation state: in a salt it's usually smaller, and in an alloy it also counts how the atoms share the space.", "Our own script averages the atoms' charges, and gives any maximum of the density on a bond between two like atoms of a non-metal or metalloid to those atoms.", "Electrons between the atoms, as in an electride, count as an atom's unless the density has a maximum there.", "The remaining notes are on the crystal's structure and ground state.", "r²SCAN puts the magnetic metals Cr, Fe and Co too low in energy beside many of their compounds, so one that has been made can seem unstable, most of all where that element is among its competing phases.", "r²SCAN can give a metal moments that are too large, or that the real one lacks, and can choose the wrong order."], "structure": {"cell": {"a": 4.34, "c": 9.783}, "sites": [["La", "2g", 0, 0.5, 0.2521], ["Co", "1a", 0, 0, 0], ["Rh", "1b", 0.5, 0.5, 0], ["Rh", "2g", 0, 0.5, 0.6168], ["As", "1c", 0.5, 0.5, 0.5], ["As", "1d", 0, 0, 0.5], ["As", "2g", 0, 0.5, 0.8722]], "relaxed_in": "r²SCAN", "starting_structure": "a calculated one from the Alexandria database"}, "values": {"mean_charges_e": {"La": 1.58, "Co": 0.14, "Rh": -0.55, "As": -0.41}, "charges_of_unlike_sites_e": {"As1": -0.23, "As2": -0.23, "As3": -0.59}, "mean_basin_volumes_Å3": {"La": 20.8, "Co": 13.9, "Rh": 18.4, "As": 18.4}}, "ground_state": {"method": "r²SCAN", "program": "our DFT code", "energy_above_hull_meV_per_atom": 33, "magnetic_order": "antiferromagnetic"}, "run_times": {"this_property": ["Our DFT code, r²SCAN single point with Bader charges (20 atoms, 256 k-points, spin-polarised): 1.9 min on 16 vCPUs (AMD EPYC)."]}}